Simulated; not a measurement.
{"formula": "CaSn(H2PO2)6", "space_group": "R-3", "property": "refractive index and optical absorption", "method": {"name": "r²SCAN+rVV10 by independent particles, moved to HSE06's gap, without excitons, local fields, phonons or spin–orbit coupling", "program": "dft", "known_error": "In our tests on 54 crystals with direct gaps over 1.2 eV, it missed the refractive index measured below the gap by 3% on average, while Abbe numbers were about a quarter too high, and absorption near the edge was often only half the measured."}, "notes": ["Local fields would lower the index and the absorption most for light polarised perpendicular to its chains.", "The onsets share the error of HSE06's gap. In our tests on 19 crystals other than halides to which it gave over 6 eV, HSE06 missed the measured gap, mostly an edge of absorption, by 0.65 eV on average, and was usually too narrow.", "Coordinates of k are in the reciprocal axes of the conventional cell.", "The remaining notes are on the crystal's structure and ground state.", "The gap in r²SCAN+rVV10 is typically 20 to 30% too narrow, by our tests."], "values": {"refractive_index_at_long_wavelengths": 1.61, "electronic_permittivity": 2.59, "refractive_index_at_589_nm": 1.63, "refractive_index_at_589_nm_by_polarisation": {"across c": 1.61, "along c": 1.65}, "birefringence_at_long_wavelengths": 0.034, "birefringence_at_589_nm": 0.035, "abbe_number": 57, "onset_of_direct_absorption_at_1_per_μm_eV": 6.28, "onset_above_band_gap_eV": 0.17, "onset_of_direct_absorption_at_10_per_μm_eV": 6.51, "direct_absorption_at_589_nm_per_μm": 0, "efficiency_of_an_ideal_solar_cell_0.5_μm_thick_by_direct_absorption_percent": 0.0}, "structure": {"cell": {"a": 11.644, "c": 9.729}, "sites": [["Ca", "3a", 0, 0, 0], ["Sn", "3b", 0, 0, 0.5], ["H", "18f", 0.0071, 0.3636, 0.9445], ["H", "18f", 0.0375, 0.5123, 0.3157], ["P", "18f", 0.0332, 0.8121, 0.7174], ["O", "18f", 0.0496, 0.8691, 0.8585], ["O", "18f", 0.0581, 0.1654, 0.3819]], "relaxed_in": "r²SCAN+rVV10", "starting_structure": "a measured one from the Crystallography Open Database"}, "ground_state": {"method": "r²SCAN+rVV10", "program": "dft", "energy_above_hull_meV_per_atom": 63, "magnetic_order": "none"}, "notes_on_the_results": {"notes": ["Every transition is moved up by 1.11 eV, which makes the least direct gap 6.26 eV, as in HSE06. The band gap in HSE06 is 6.11 eV, and without phonons nothing is absorbed between the two.", "The transition across r²SCAN+rVV10's least direct gap, at a point near k = (0, 0, 0.94), is forbidden or nearly so: its Kane energy 2|p|²/m is under 0.01 eV. The first transition at that point whose mean Kane energy is 1 eV or more lies 1.98 eV higher.", "The polarisations' onsets lie close together: their spread, from where one reaches 1 per μm to where all do, is 0.02 eV.", "Up to 13 eV, the mean ε₂, smoothed, has peaks of 0.47 at 6.6 eV, 0.55 at 7.1 eV, 3.3 at 10.7 eV and 3.4 at 12.2 eV."]}, "run_times": {"this_property": ["HSE06 single point with band energies (32 atoms, 3×3×3 k-mesh, bands at 5 k-points): 29 s on 16 vCPUs (AMD EPYC).", "r²SCAN+rVV10 single point with independent-particle optics, 2 runs (32 atoms, 54 k-points): 12 s (1 k-point for the optics, 62 empty bands) and 3.5 min (92 empty bands) on 16 vCPUs (AMD EPYC).", "Together these used 67 vCPU-minutes."]}}